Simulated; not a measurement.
{"formula": "In5Sn2Bi4", "space_group": "P2/m", "property": "relaxed structure and formation energy", "method": {"name": "r²SCAN+rVV10", "program": "dft"}, "notes": ["The values with spin–orbit coupling rest on a further run, with no atom moved. All the others leave it out.", "The hull is built from a list of measured and predicted phases of these elements, in the same method. Most of those were relaxed by a learned potential and then loosely by DFT, which in a few left the potential's cell as it was.", "Without spin–orbit coupling, which lowers free atoms of Tl, Pb, Bi and Po, the cohesive energy is too high.", "The states at the Fermi level are averaged over about 0.1 eV.", "A label such as In1 counts that element's sites, in the structure's order.", "The formation energy is relative to fcc In, grey Sn and rhombohedral Bi.", "Our list of phases has no other structure of this formula, so none was compared."], "caution": "Some of these results are doubtful; see the notes after them.", "values": {"formation_energy_eV_per_atom": 0.083, "energy_above_hull_meV_per_atom": 112, "cohesive_energy_eV_per_atom": 2.68, "band_gap_eV": 0.0, "states_at_fermi_level_per_eV_per_atom": 0.38, "unenhanced_sommerfeld_coefficient_mJ_per_K2_per_mol_of_atoms": 0.89, "density_g_per_cm3": 8.3, "volume_Å3_per_atom": 29.96, "magnetic_order": "none", "formation_energy_with_spin_orbit_eV_per_atom": 0.082, "band_gap_with_spin_orbit_eV": 0.0, "states_at_fermi_level_with_spin_orbit_per_eV_per_atom": 0.4, "dimensions_of_bonding": 3, "is_polar": false, "nearest_neighbours_Å": {"In–Sn": 2.93, "In–In": 2.94, "In–Bi": 3.14}, "neighbours": {"In1": "4 In (2 at 2.94 and 2 at 3.29 Å) and 4 Bi at 3.30 Å", "In2": "3 In (1 at 2.94 and 2 at 3.29 Å), 1 Sn at 2.99 Å and 2 Bi at 3.16 Å", "In3": "1 Sn at 2.93 Å, 4 Bi (2 at 3.14 and 2 at 3.27 Å) and 2 In at 3.29 Å", "Sn": "2 In at 2.93 and 2.99 Å, 3 Sn (1 at 3.05 and 2 at 3.29 Å) and 2 Bi at 3.72 Å", "Bi1": "4 In (2 at 3.16 and 2 at 3.27 Å), 3 Bi (1 at 3.22 and 2 at 3.29 Å) and 2 Sn at 3.72 Å", "Bi2": "4 In (2 at 3.14 and 2 at 3.30 Å) and 3 Bi (1 at 3.23 and 2 at 3.29 Å)"}, "lowest_mixture_of_other_formulas": [{"formula": "InBi", "space_group": "F-43m", "share_of_atoms": 0.727, "formation_energy_eV_per_atom": -0.04, "structure_is_from": "the Materials Project"}, {"formula": "Sn", "share_of_atoms": 0.182}, {"formula": "In", "share_of_atoms": 0.091}], "energy_above_that_mixture_meV_per_atom": 112}, "structure": {"cell": {"a": 8.941, "b": 3.288, "c": 11.227, "beta": 93.04}, "sites": [["In", "1a", 0, 0, 0], ["In", "2m", 0.094, 0, 0.2553], ["In", "2m", 0.3719, 0, 0.7781], ["Sn", "2m", 0.3903, 0, 0.3913], ["Bi", "2n", 0.1372, 0.5, 0.5988], ["Bi", "2n", 0.3209, 0.5, 0.0111]], "relaxed_in": "r²SCAN+rVV10", "before_relaxation": {"source": "a calculated one from the Alexandria database", "space_group": "P2/m", "cell": {"a": 8.547, "b": 3.397, "c": 11.204, "beta": 92.85}, "sites": [["In", "1a", 0, 0, 0], ["In", "2m", 0.076, 0, 0.2797], ["In", "2m", 0.2957, 0, 0.826], ["Sn", "2m", 0.431, 0, 0.3627], ["Bi", "2n", 0.1834, 0.5, 0.5608], ["Bi", "2n", 0.3503, 0.5, 0.094]]}}, "notes_on_the_results": {"notes": ["DFT reaches this structure both by itself and after a learned potential has taken the relaxation's first steps. No distortion of lower symmetry was looked for, except any that an order of spins or orbitals brings, so the crystal may be unstable against one.", "The crystal's relaxation moved far from the starting structure.", "The InBi in the mixture lies 13 meV per atom below a measured form, which is in space group P4/nmm (COD 9008957).", "No moments survive from a start with parallel spins."], "on_the_method": {"known_error": "On compounds with a large volume per atom in our tests, it missed measured formation enthalpies by 0.06 eV per atom and volumes by 1.7% on average. Its competing phases and elements may have used any of our builds. Put on one zero, their energies agreed within 0.13 meV per atom in nine of ten, but about one magnetic run in fifty ended in another state."}}, "run_times": {"relaxation_and_ground_state": ["The learned potential PET-MAD, first guess at the structure, which DFT may not use (11 atoms): 15 s on 4 vCPUs (AMD EPYC).", "r²SCAN+rVV10 single point, 2 runs (11 atoms, 30 k-points, spin-polarised): 17 to 18 s each on 4 vCPUs (AMD EPYC).", "r²SCAN+rVV10 single point, 3 runs (11 atoms): from 4 s (108 k-points, light settings) to 14 s (300 k-points) on 16 vCPUs (AMD EPYC), summing to 26 s.", "r²SCAN+rVV10 relaxation, 6 runs (11 atoms): from 13 s (140 k-points, 2 steps) to 81 s (300 k-points, 7 steps) on 16 vCPUs, summing to 3.3 min.", "r²SCAN+rVV10 single point with band energies (11 atoms, 144 k-points, bands at 200 k-points): 14 s on 16 vCPUs (AMD EPYC).", "r²SCAN+rVV10 single point with density of states (11 atoms, 60 k-points, 480-point k-mesh for the density of states): 11 s on 16 vCPUs (AMD EPYC).", "r²SCAN+rVV10+SOC single point with density of states (11 atoms, 60 k-points, 480-point k-mesh for the density of states): 38 s on 16 vCPUs (AMD EPYC).", "Together these used 79 vCPU-minutes."]}}